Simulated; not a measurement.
{"step": "PH3* → PH2* + H*", "face": "NiSi₂(111)", "about": "Part of a network of reactions for the thermal atomic layer deposition of NiSi2 on itself. The slab was cut from the crystal at rev-vdW-DF2's lattice (a = 5.437 Å), and is 10.9 Å thick, with its lowest 50% of atoms held and Si outermost. In rev-vdW-DF2 it had the lowest surface energy of 18 endings of 9 low-index faces that aren't polar, each in its smallest cell, at chemical potentials midway between those of the film's equilibria with its two neighbouring solids. In rev-vdW-DF2's tests of this slab with Cl, CO and an adatom, a finer k-mesh than the energies' moved an energy of adsorption by up to 0.02 eV (2.5%), a wider cell (where the site was the same) by 0.009 eV (1.1%), and more held layers by 0.01 eV (1.2%), where the percentages are of those energies' mean size.", "method": "Plane-wave PAW DFT in our DFT code. rev-vdW-DF2 made the structures and vibrations, from starts that learned potentials proposed, and r²SCAN+rVV10, optB88-vdW and RPBE are single points on those structures. optB88-vdW is close kin to rev-vdW-DF2, so their agreement shows little, and RPBE has no dispersion, so it binds large fragments too weakly. A star marks what is adsorbed. Each fragment is alone in its cell on a clean face, where a film that grows is crowded and rough. Energies are electronic, with no zero-point energy unless they say so. The slab is Ni36Si72, with its lowest 54 atoms held, in a cell of 1.15 nm² by 27.5 Å, with a dipole correction. Its k-mesh is 2×2 shifted for structures and 3×3 shifted for energies, which are extrapolated from a Gaussian smearing of 0.2 eV. Each energy had a search for lower electronic states. rev-vdW-DF2's also tested for a magnet, and the other methods have spin only where it found one. Wavenumbers are with the slab held still, so by the reduced mass the stretch of a bond to one of its atoms is too low, by up to about half where that atom is much the lighter. Reactants and products are each at their lowest found, and apart, from runs that aren't among those timed here. Free molecules and solids were relaxed in rev-vdW-DF2 too, in cells and meshes of their own, and each method has one cutoff for them and the slab. Atoms count as bonded within 1.22 times the sum of their covalent radii plus 0.1 Å, and hollows of different stacking aren't told apart.", "search": "The learned potential PET-MAD began 18 scans and 40 guesses with the bonds half made, and refined the lowest, which it also tried at 24 other places. Another learned potential climbed from 32 copies of the lowest tops. DFT tried 1 of the lowest paths, and a lower one may exist. Moves between sites and conformers are taken to be faster than the step. One calculator jumped between all these structures, which is the likely cause of any warning on its trajectory's energy.", "known_errors": ["Against 15 barriers of small molecules on Ru, Rh, Ir and NiAl, derived from measurements (three are those of functionals that match molecular beams, one of them RPBE), the mean absolute error was 0.41 eV (46% of the mean size) in rev-vdW-DF2, 0.50 (55%) in r²SCAN+rVV10, 0.35 (39%) in optB88-vdW and 0.16 (18%) in RPBE. On average rev-vdW-DF2 put the 7 from the gas 0.56 eV (77%) too low, the 5 splittings on the surface 0.29 eV (31%) too low and the 3 recombinations 0.28 eV (22%) too high. In rev-vdW-DF2, 29 differences between them of over 0.2 eV (0.87 on average) were 58% off, and 86% had the right sign. So rev-vdW-DF2 missed our pass mark (0.2 eV and 25%, with differences under 50% off and 85% right in sign). RPBE met it. Trends between faces are barely tested. No measured case had a halogen, a precursor or a large ligand, or was on Mo or a silicide.", "A random 162 steps were searched again on PET-MAD alone, about three times as hard and from another seed. In rev-vdW-DF2 its top was over 0.1 eV lower (about 14% of a typical barrier) in 24, and that much higher in 11. Only 10 of the lower ones were converged saddles that lead to the products, and those were at most 0.5 eV lower.", "As a test of the program alone, VASP made r²SCAN+rVV10 single points on the same structures for 1099 steps of smaller fragments without spin. Its barriers differed from our DFT code's by a mean 0.004 eV (0.6% of their mean size), and by at most 0.03."], "outcome": "The top is a saddle that was converged on DFT's forces, with a negative curvature along its mode. DFT relaxations from its two sides gave the structures before and after it. Those could stop at 0.05 eV/Å, so either may be a shelf and no true minimum.", "top_above_the_reactants_eV": {"rev-vdW-DF2": 0.31, "r²SCAN+rVV10": 0.34, "optB88-vdW": 0.35, "RPBE": 0.38, "range": "0.07 eV, 20% of their mean size (0.04 eV without RPBE)"}, "top_above_the_free_molecule_eV": {"rev-vdW-DF2": -0.07, "r²SCAN+rVV10": -0.2, "optB88-vdW": -0.03, "RPBE": 0.43, "range": "0.63 eV, 345% of their mean size (0.17 eV without RPBE)", "signs": "differ, but only by RPBE's"}, "reaction_energy_eV": {"rev-vdW-DF2": -0.66, "r²SCAN+rVV10": -0.74, "optB88-vdW": -0.71, "RPBE": -0.65, "range": "0.09 eV, 13% of their mean size (0.08 eV without RPBE)", "signs": "agree"}, "rates": {"about": "By transition-state theory, at kT/h over the highest in free energy of the top and the two sides, with no tunnelling, diffusion or count of equivalent paths. Where two fragments meet, a constant is per site, and is to be multiplied by both coverages. The adsorbate's atoms vibrate harmonically on a rigid slab, with imaginary modes and those under 50 cm⁻¹ raised to that, which understates the entropy of what is loosely bound.", "°C": [200, 300, 400], "forward": {"rev-vdW-DF2_zero_point_change_to_the_top_eV": -0.12, "rev-vdW-DF2_prefactor_over_the_top_at_300_°C_per_s": "1.2e+12", "log10_rate_constant_per_s": {"rev-vdW-DF2": [10.0, 10.4, 10.6], "r²SCAN+rVV10": [9.7, 10.1, 10.5], "optB88-vdW": [9.6, 10.1, 10.4], "RPBE": [9.3, 9.8, 10.1], "range": [0.7, 0.6, 0.5], "range_without_RPBE": [0.4, 0.3, 0.2]}}, "backward": {"rev-vdW-DF2_zero_point_change_to_the_top_eV": -0.07, "rev-vdW-DF2_prefactor_over_the_top_at_300_°C_per_s": "2.3e+12", "log10_rate_constant_per_s": {"rev-vdW-DF2": [2.7, 4.4, 5.6], "r²SCAN+rVV10": [1.6, 3.5, 4.8], "optB88-vdW": [1.8, 3.7, 5.0], "RPBE": [2.1, 3.9, 5.2], "range": [1.1, 0.9, 0.8], "range_without_RPBE": [1.1, 0.9, 0.8]}}, "from_the_gas": {"about": "Of an ideal gas that is trapped at every collision, and then either leaves or takes this step, on 15 sites a nm².", "collisions_per_site_and_s_at_10_Pa": [14000.0, 13000.0, 12000.0], "log10_chance_per_collision": {"rev-vdW-DF2": [-2.0, -2.2, -2.2], "r²SCAN+rVV10": [-0.8, -1.1, -1.3], "optB88-vdW": [-2.5, -2.5, -2.5], "RPBE": [-7.4, -6.5, -5.9], "range": [6.6, 5.4, 4.6], "range_without_RPBE": [1.7, 1.4, 1.2]}}}, "in_rev-vdW-DF2": {"apart": {"PH3*": "P to 1 Si", "H*": "H to 1 Si", "PH2*": "P to 1 Si"}, "along_the_path": {"before": {"eV_against_the_top_on_the_structures_mesh": -0.33, "parting_P1–H4_Å": 1.42, "bonded": "P to 1 Si"}, "top": {"eV_against_the_top_on_the_structures_mesh": 0.0, "parting_P1–H4_Å": 1.67, "bonded": "P to 1 Si; H to 1 Si"}, "after": {"eV_against_the_top_on_the_structures_mesh": -0.93, "parting_P1–H4_Å": 3.6, "bonded": "P to 1 Si; H to 1 Si"}}, "at_the_top": {"bonds_to_the_slab_Å": {"P1–Si(s)": [2.3], "H4–Si(s)": [1.86]}, "own_bonds_Å": {"P1–H2": 1.44, "P1–H3": 1.42, "P1–H4": 1.67}, "bader_charge_e": -0.27, "bader_charges_e": {"P1": 0.69, "H2": -0.41, "H3": -0.43, "H4": -0.11}, "work_function_eV": {"clean": 4.74, "with_it": 4.29}, "largest_move_of_a_slab_atom_Å": 0.12, "wavenumbers_cm-1": "927i 73 159 245 336 509 598 849 944 1025 2237 2345", "structure_Å": "P1 0.00 0.00 1.99; H2 -0.37 0.90 3.04; H3 1.11 -0.65 2.59; H4 -0.88 -1.36 1.56; Si(s) 0.67 0.89 -0.02; Si(s) -1.21 -2.41 0.07"}}, "notes": ["No barrier was sought between the gas and its adsorbed state."], "run_times": ["a search for a fragment's poses with the learned potential PET-MAD (112 atoms): 337 s on 16 vCPUs (Intel Xeon).", "a search for a step's saddles with the learned potential PET-MAD (112 atoms): 1,130 s on 16 vCPUs (AMD EPYC).", "rev-vdW-DF2 search for a saddle and its ends in our DFT code, with the learned potential PET-MAD choosing the steps (112 atoms): 1,201 s on 16 vCPUs (Intel Xeon).", "rev-vdW-DF2 relaxation of a slab in our DFT code (108 atoms): 33 s on 16 vCPUs (AMD EPYC).", "rev-vdW-DF2 single point on a slab in our DFT code, with a search for lower electronic states, 3 runs (108 to 112 atoms): 26 to 433 s each on 16 vCPUs (AMD EPYC).", "r²SCAN+rVV10 single point on a slab in our DFT code, with a search for lower electronic states, 2 runs (108 to 112 atoms): 128 to 143 s each on 16 vCPUs (AMD EPYC).", "optB88-vdW single point on a slab in our DFT code, with a search for lower electronic states, 2 runs (108 to 112 atoms): 47 to 193 s each on 16 vCPUs (AMD EPYC, Intel Xeon).", "RPBE single point on a slab in our DFT code, with a search for lower electronic states, 2 runs (108 to 112 atoms): 40 to 45 s each on 16 vCPUs (AMD EPYC).", "searches for saddles and their ends with a learned potential, and not DFT (112 atoms): 25 s on one shared H100.", "rev-vdW-DF2 force constants of an adsorbate by finite differences in our DFT code (112 atoms): 323 s on 16 vCPUs (AMD EPYC)."]}